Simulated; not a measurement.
{"formula": "ZnGeF4", "space_group": "P-1", "property": "orbital make-up of the electronic states", "method": {"name": "r²SCAN+rVV10, with Löwdin's projections of the states", "program": "our DFT code", "known_error": "In our tests on 61 crystals, our DFT code and VASP agreed within 0.05 eV on a centre and 1 point on a share nine times in ten, but another choice of orbitals often changes a share by 10 to 60% of itself, and typically moves a centre by 0.1 eV, or by 0.3 for an early metal's d and 0.7 for a metal's p."}, "notes": ["Our DFT code projects the states on free atoms' orbitals, made orthogonal by Löwdin's method, and our own script averages over energy, so counts and shares are approximate.", "A shell's centre is the mean energy of the middle 80% of its filled states, over all its element's atoms, and its marks are the means around their 10% and 90% points. Its count includes its share of the bonds, so a formally empty shell has one too.", "What a shell has below the lowest energy that is counted, as in the 2s bands of N, O and F, is left out, so its count can be short.", "In our tests against measurement (in arXiv:1505.05245 and arXiv:2007.11150), r²SCAN put the d states of Zn and Cd 1.6 to 3.2 eV too high.", "Energies are from the valence-band top, and states are counted down to −12 eV, or −17 for Zn 3d and Ge 4s. A shell may have gaps between its marks, so its centre is a mean and needn't be a level. Weight in a distant band can pull a mark far out, and the centre too.", "The shares of the highest filled and the lowest empty state are means over any states that are degenerate with them. Those within 0.3 eV can differ, since a flatter band nearby can outweigh that state.", "The remaining notes are on the crystal's structure and ground state.", "The gap of a halide in r²SCAN+rVV10 is typically 25 to 35% too narrow, by our tests."], "caution": "Some of these results are doubtful; see the notes after them.", "structure": {"cell": {"a": 4.993, "b": 5.14, "c": 7.16, "alpha": 68.87, "beta": 66.49, "gamma": 85.5}, "sites": [["Zn", "1a", 0, 0, 0], ["Zn", "1e", 0.5, 0.5, 0], ["Ge", "2i", 0.2126, 0.7075, 0.5902], ["F", "2i", -0.0219, 1.0226, 0.287], ["F", "2i", 0.1668, 0.4464, 0.3099], ["F", "2i", 0.2179, 0.4126, 0.8584], ["F", "2i", 0.3863, 0.8674, 0.9058]], "relaxed_in": "r²SCAN+rVV10", "starting_structure": "a calculated one from the Alexandria database"}, "values": {"filled_shells": {"Zn 3d": {"electrons_per_atom": 9.9, "centre_eV": -4.08, "lower_mark_eV": -5.7, "upper_mark_eV": -2.1}, "Ge 4s": {"electrons_per_atom": 1.7, "centre_eV": -3.77, "lower_mark_eV": -8.0, "upper_mark_eV": -0.2}, "Ge 4p": {"electrons_per_atom": 1.0, "centre_eV": -3.43, "lower_mark_eV": -5.9, "upper_mark_eV": -0.4}, "F 2p": {"electrons_per_atom": 5.7, "centre_eV": -3.97, "lower_mark_eV": -6.3, "upper_mark_eV": -1.9}}, "shares_within_0.3_eV_of_the_valence_band_top_percent": {"Ge 4s": 47, "F 2p": 34, "Ge 4p": 14, "Zn 3d": 3, "the rest": 2}, "shares_within_0.3_eV_of_the_conduction_band_bottom_percent": {"Ge 4p": 46, "F 2p": 9, "the rest": 44}, "shares_of_the_highest_filled_state_percent": {"Ge 4s": 49, "F 2p": 33, "Ge 4p": 12, "Zn 3d": 3, "the rest": 3}, "shares_of_the_lowest_empty_state_percent": {"Ge 4p": 44, "F 2p": 8, "the rest": 48}}, "ground_state": {"method": "r²SCAN+rVV10", "program": "our DFT code", "energy_above_hull_meV_per_atom": 76, "magnetic_order": "none"}, "notes_on_the_results": {"notes": ["The rest of the states lies in shells that aren't named, such as most elements' outer s, or in no orbital, as between the atoms. At the conduction-band bottom it is so large that the named shells are a poor description. Most metals' empty p shells aren't projected on, so their neighbours' counts and shares take in part of that weight."]}, "run_times": {"this_property": ["Our DFT code, r²SCAN+rVV10 single point with density of states (12 atoms, 144 k-points, 1,296-point k-mesh for the density of states): 34 s on 16 vCPUs (AMD EPYC)."]}}